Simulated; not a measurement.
{"formula": "Cs2SiF6", "space_group": "Fm-3m", "property": "Seebeck coefficient against doping and temperature", "of": {"carriers": "holes"}, "method": {"name": "Boltzmann equation at a constant relaxation time, on HSE06's bands with spin–orbit coupling, as our own script fitted them to its levels and r²SCAN's", "program": "Our DFT code and BoltzTraP2 26.3.1", "known_error": "In our only tests with gaps over 1 eV in r²SCAN, on three oxides and TiCoSb, whose gaps reach 2.2 eV, it fell short of all 14 measured coefficients, typically by a third."}, "notes": ["BoltzTraP2 interpolated the bands from 36 k-points that symmetry leaves distinct, and misses further points near the edges by about 1 meV.", "Each mass is that of one parabolic band with as many holes and the same conductivity or Seebeck coefficient.", "While one sign of carrier conducts, the coefficient depends on how the relaxation time changes with energy, and not on its length. The second set of values has scattering in proportion to the density of states, which in doped crystals missed measurements by more, nearly always falling short, and sometimes had the wrong sign.", "Doping only moves the Fermi level in the static crystal's bands, which is crude at 10²¹ per cm³. Phonon drag and polarons are left out, and whether the crystal can be so doped or so heated isn't calculated.", "The remaining notes are on the crystal's structure and ground state.", "The gap of a halide in r²SCAN is typically 25 to 35% too narrow, by our tests."], "caution": "Some of these results are doubtful; see the notes after them.", "values": {"net_doping_per_cm3": [1e+18, 1e+19, 1e+20, 1e+21], "seebeck_coefficient_microvolt_per_K": {"300 K": [878, 680, 482, 282], "600 K": [897, 701, 503, 303], "900 K": [943, 747, 549, 351]}, "seebeck_coefficient_with_scattering_by_density_of_states_microvolt_per_K": {"300 K": [894, 695, 497, 298], "600 K": [927, 736, 539, 340], "900 K": [1069, 880, 682, 487]}, "conductivity_over_relaxation_time_1e18_per_ohm_m_s": {"300 K": [0.00011, 0.0011, 0.01, 0.1], "600 K": [5.4e-05, 0.00054, 0.0054, 0.053], "900 K": [4e-05, 0.0004, 0.004, 0.039]}, "fermi_level_below_the_valence_band_top_eV": {"300 K": [-0.24, -0.18, -0.12, -0.06], "600 K": [-0.51, -0.39, -0.27, -0.15], "900 K": [-0.78, -0.6, -0.42, -0.24]}, "conductivity_mass_in_electron_masses": {"300 K": [270, 270, 270, 280], "600 K": [520, 520, 520, 540], "900 K": [700, 700, 700, 720]}, "seebeck_mass_in_electron_masses": {"300 K": [20, 20, 20, 19], "600 K": [11, 12, 12, 11], "900 K": [11, 11, 11, 11]}, "highest_power_factor_over_relaxation_time_1e10_W_per_m_K2_s": {"300 K": 0.8, "600 K": 0.48, "900 K": 0.49}, "doping_at_that_power_factor_per_cm3": {"300 K": 1e+21, "600 K": 1e+21, "900 K": 1e+21}, "seebeck_coefficient_at_that_power_factor_microvolt_per_K": {"300 K": 282, "600 K": 303, "900 K": 351}, "gap_of_these_bands_eV": 9.31}, "structure": {"cell": {"a": 8.885}, "sites": [["Cs", "8c", 0.25, 0.25, 0.25], ["Si", "4a", 0, 0, 0], ["F", "24e", 0.1913, 0, 0]], "relaxed_in": "r²SCAN", "starting_structure": "a measured one from the Crystallography Open Database"}, "ground_state": {"method": "r²SCAN", "program": "our DFT code", "energy_above_hull_meV_per_atom": 0, "magnetic_order": "none"}, "notes_on_the_results": {"notes": ["The holes are so heavy that they may hop rather than move in bands, which the calculation assumes.", "The bands are r²SCAN's, corrected by a fit to HSE06's own levels at 36 k-points. Near the edges the fit misses a point that is left out of it by about 1 meV, on average.", "The bands have a gap of 9.31 eV, against a gap of 8.08 eV in r²SCAN with spin–orbit coupling.", "Within 0.3 eV of their top, the valence bands have maxima at L (one valley), at Γ (one valley, 0.01 eV lower) and at Γ (one valley, 0.04 eV lower). Valleys with a barrier of under 15 meV between them count as one.", "At 900 K and light doping, the undoped crystal's own electrons and holes shrink the second set's values, which then hang on the gap.", "The highest power factor is sought among the dopings of 10¹⁷ to 10²¹ per cm³ that give the coefficient the carriers' own sign, and leave the Fermi level within 0.5 eV of the gap. At 300, 600 and 900 K it is still rising at one of those limits.", "The remaining notes are on the crystal's structure and ground state.", "Only estimates put some other structures of this formula higher, so one may still be lower. They rest partly on a stored DFT result in VASP's r²SCAN, shifted by a fit to the scale of our DFT code's r²SCAN, and partly on a structure that a learned potential relaxed, and DFT didn't."]}, "run_times": {"this_property": ["Our DFT code, r²SCAN+SOC single point with band energies, 4 runs (9 atoms, 4×4×4 k-mesh): from 7 s (bands at 4 k-points) to 12 s (bands at 16 k-points) on 4 vCPUs (AMD EPYC), summing to 38 s.", "Our DFT code, r²SCAN+SOC single point with band energies (9 atoms, 4×4×4 k-mesh, bands at 34 k-points): 8 s on 16 vCPUs (AMD EPYC).", "Gaussian-process model of a hybrid's correction to the bands, 3 runs: 1 s each on 4 vCPUs (AMD EPYC), summing to 3 s.", "Our DFT code, HSE06+SOC single point with band energies, 2 runs (9 atoms, 3×3×3 k-mesh, light settings): 25 s (bands at 4 k-points) and 52 s (bands at 28 k-points) on 16 vCPUs (AMD EPYC).", "BoltzTraP2, band interpolation and Boltzmann transport (9 atoms, 10 bands, 36 irreducible k-points): 7 s on 4 vCPUs (AMD EPYC).", "BoltzTraP2, band interpolation and search for valleys (9 atoms, 10 bands, 36 irreducible k-points): 3 s on 4 vCPUs (AMD EPYC).", "Together these used 26 vCPU-minutes."]}}